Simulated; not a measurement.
{"formula": "SrIrPdAl2", "space_group": "P4/nmm", "property": "electric field gradients and quadrupole couplings", "method": {"name": "r²SCAN", "program": "our DFT code", "known_error": "These runs use's own PAW data, which differ from the ground state's."}, "notes": ["The gradients are for atoms at rest. Vzz is the tensor's principal value of largest size. A coupling is the size of eQVzz/h, for the isotope's tabulated quadrupole moment Q (Stone, IAEA, INDC(NDS)-0833, 2021). A site's number counts its element's sites in the structure's order.", "Spin–orbit coupling is left out, which can move the gradients at and beside Ir. In our tests it moved some heavy elements' by next to nothing, and Bi's in Bi₂Se₃ by over half.", "At Sr, Pd, Al1 and Al2, a coarser mesh of k-points may change the gradient by up to a quarter, or by 0.04 × 10²¹ V/m² where it is small."], "structure": {"origin_choice": 2, "cell": {"a": 4.36, "c": 10.204}, "sites": [["Sr", "2c", 0.25, 0.25, 0.2496], ["Ir", "2c", 0.25, 0.25, 0.6285], ["Pd", "2a", 0.75, 0.25, 0], ["Al", "2b", 0.75, 0.25, 0.5], ["Al", "2c", 0.25, 0.25, 0.8755]], "relaxed_in": "r²SCAN", "starting_structure": "a calculated one from the Open Quantum Materials Database"}, "values": {"sites": {"Sr": {"Vzz_1e21_V_per_m2": 2.15, "asymmetry": 0.0, "isotope": "87Sr", "quadrupole_coupling_size_MHz": 15.9, "highest_NQR_line_MHz": 2.65}, "Ir": {"Vzz_1e21_V_per_m2": -11.2, "asymmetry": 0.0, "Vzz_axis": "along c (towards a neighbouring Al)", "isotope": "191Ir", "quadrupole_coupling_size_MHz": 220, "highest_NQR_line_MHz": 110}, "Pd": {"Vzz_1e21_V_per_m2": 8.13, "asymmetry": 0.0, "isotope": "105Pd", "quadrupole_coupling_size_MHz": 130, "highest_NQR_line_MHz": 38.9}, "Al1": {"Vzz_1e21_V_per_m2": 0.36, "asymmetry": 0.0, "isotope": "27Al", "quadrupole_coupling_size_MHz": 1.28, "highest_NQR_line_MHz": 0.383}, "Al2": {"Vzz_1e21_V_per_m2": -2.1, "asymmetry": 0.0, "isotope": "27Al", "quadrupole_coupling_size_MHz": 7.44, "highest_NQR_line_MHz": 2.23}}}, "ground_state": {"method": "r²SCAN", "program": "our DFT code", "energy_above_hull_meV_per_atom": 40, "magnetic_order": "none"}, "notes_on_the_results": {"notes": ["By Löwdin's projections in our DFT code, Ir's d orbitals hold 8.30 electrons, and dxy + dx²−y² − (dxz + dyz)/2 − dz² is +0.05, with z along the axis of Vzz. These counts move charge from anions to cations, so they compare only between sites with like neighbours, and to about 0.03 electron. A positive imbalance makes Vzz more positive, but uneven p orbitals, which aren't counted, often outweigh it.", "The gradient at Pd is what is left of large parts that cancel. In our repeats of gradients over 0.3 × 10²¹ V/m² that passed our other checks, our DFT code's and VASP's sizes differed by over a quarter at 3 of 36 sites of Pd.", "The gradient at Ir is less sure than the known error says."]}, "run_times": {"this_property": ["Our DFT code, r²SCAN single point with electric field gradients (10 atoms, 2,028 k-points): 41 s on 4 vCPUs (Intel Xeon).", "Our DFT code, r²SCAN single point with electric field gradients on a coarser k-mesh as a check (10 atoms, 968 k-points): 99 s on 4 vCPUs (Intel Xeon).", "Our DFT code, r²SCAN single point (10 atoms, 432 k-points): 12 s on 4 vCPUs (AMD EPYC).", "Together these used 10 vCPU-minutes."]}}